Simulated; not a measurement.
{"material": "amorphous Zn₀.₆Ta₀.₄O₁.₆ on GaN", "family": "amorphous insulators on GaN and silicon carbide", "design": {"channel": "GaN", "host": "Zn", "guest": "Ta", "share": 0.4, "nitrogen": 0}, "what": "band alignment of amorphous Zn₀.₆Ta₀.₄O₁.₆ on GaN(0001)", "method": "The line-up is the mean of 10 stacks in r²SCAN, and the insulator's edges are the median of 6 vibrating cells in dielectric-dependent PBE0. All were quenched with the learned potential PET-MAD. The channel's edges are HSE06's, with spin–orbit coupling. The code is our DFT code, but for the channel's lattice and spin–orbit shift and the permittivity, which are VASP's. The interfaces are abrupt, with no interlayer. A stack has a gap if r²SCAN gives it over 0.3 eV at its one k-point. The others are averaged in, and the barriers are unsound if they are the majority. The optical permittivity is from r²SCAN in VASP.", "check_against_measurements": {"summary": "Barriers for holes were compared with 18 photoemission values from three groups, mostly of simple oxides on GaN. A change of insulator within one group's values was 0.63 eV off, against 1.03 eV for predicting no change, but among the metal oxides alone it was hardly better than predicting no change. Barriers for electrons failed the same check (1.6 eV off, no better than no change), and oxynitrides, the interface's own dipole and the other properties are unchecked.", "properties": {"barrier for holes": {"bar": "missed, with an error in a change of 0.63 eV, where 0.5 was allowed and predicting no change gives 1.03", "least_change_taken_as_resolved": "0.65 eV"}}, "failed": {"barrier for electrons": "an error in a change of 1.63 eV, against a bar of 0.50 and 1.60 for predicting no change"}}, "known_limit": "Against 12 measured cases on GaN and SiC, ten of this method's conduction edges were within about 0.8 eV, as often high as low. MgO's was about 3 eV too low, and that of an oxide of Al and Ti 1.5 eV too high. So a change in the barrier for electrons between insulators was no better than predicting none.", "caveats": ["By our own rule, a cell is partly crystallised if its cations' strongest Bragg peak is over half a perfect crystal's. Glassy ones have 0.15 to 0.4 of it, and some lie between.", "The hybrid's gaps of these glasses can miss those of real films by about 2 eV either way. Silica's is 9.9 eV against a measured 8.9 (Afanas'ev and Stesmans, 2000), and MgO's barriers on GaN are 2.3 eV for holes and 0.1 for electrons, against a measured 1.2 and 2.8 (Supardan and colleagues, 2019)."], "against_photoemission": "This very pair wasn't compared. In the check's ZnO on GaN, the barrier for holes is 0.71 eV below one group's measured value. This design may miss by another amount.", "percent_of_stacks_with_a_gap": 100.0, "channel_gap_ev": 3.154, "values": {"electron_barrier_ev": 1.121, "hole_barrier_ev": 0.957, "insulator_gap_ev": 5.231, "density_g_cm3": 6.691, "optical_permittivity": 3.977}, "standard_errors_of_sampling": {"electron_barrier_ev": 0.072, "hole_barrier_ev": 0.078, "insulator_gap_ev": 0.074, "density_g_cm3": 0.04, "optical_permittivity": 0.047}, "partly_crystallised_but_counted_with_the_rest": {"stacks": "0 of 10", "cells_of_the_glass": "0 of 6"}, "definitions": "The barrier for holes is the channel's valence edge less the insulator's, and that for electrons is the insulator's conduction edge less the channel's. By our own rule, the glass's valence edge passes over one filled level for every 20 anions, which in oxides usually puts it 0.2 to 0.7 eV under the highest, and with nitrogen can put it further. Its conduction edge passes over up to as many empty levels that are spread over fewer than ten atoms.", "run_times": ["r²SCAN and HSE06 on the channel's crystal in our DFT code (4 atoms): 11 s on 16 vCPUs (Intel Xeon).", "melt, quench and vibrations of the glass with PET-MAD, 6 runs (117 atoms): 2,397 to 2,559 s each on 4 vCPUs (AMD EPYC).", "r²SCAN relaxation of the glass in our DFT code, 6 runs (117 atoms): 251 to 1,018 s each on 16 vCPUs (AMD EPYC, Intel Xeon).", "levels of the glass in our DFT code, once with HSE06 and twice with dielectric-dependent PBE0, 6 runs (117 atoms): 317 to 947 s each on 16 vCPUs (AMD EPYC, Intel Xeon).", "melt and quench of the insulator on the channel with PET-MAD, 10 runs (294 atoms): 1,583 to 2,956 s each on 16 vCPUs (AMD EPYC).", "r²SCAN relaxation of the stack in our DFT code, 10 runs (384 atoms): 412 to 1,268 s each on 16 vCPUs (AMD EPYC, Intel Xeon)."]}